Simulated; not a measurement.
{"reaction": "CrO2 → CrO + O", "what": "Loss of O from chromium dioxide as an atom, in the gas", "about": "Each species is calculated as one uncharged molecule in vacuum, in its lowest form found, whatever its form in a real solid, liquid or vapour. Molecules are chosen to fill series, and some have never been made.", "series": ["Loss of O from MO2 as an atom, in the gas", "Loss of O from CrOₙ as an atom, in the gas"], "method": {"program": "The DFT code, in Gaussian basis sets, with all electrons and scalar relativity (X2C).", "structures": "Shapes, conformers and spins were searched with the learned potential OrbMol-v2. The lowest few of each spin were then relaxed in PBE0-D3(BJ), which also gave the harmonic vibrations. That used x2c-TZVPPall on C and H, and the energies' basis on other atoms.", "energies": "Single points on those structures, each with a search for lower electronic states, in x2c-TZVPPall (quadruple zeta from K on) with added diffuse functions, and with no counterpoise correction. Open shells are unrestricted, and so is a singlet where that lowers it. Each species has the spin that is lowest in ωB97M-V, which is the main method. ωB97M(2) is a double hybrid. Its second-order term can fail badly for a partly filled d shell, above all in the first row.", "CCSD(T)": "On restricted Hartree–Fock orbitals, in x2c-TZVPPall, plus MP2's change on going to x2c-QZVPPall with added diffuse functions. Hf to Hg instead have cc-pwCVTZ-PP and cc-pwCVQZ-PP, with core potentials. The valence is correlated, with any shells just under it, and the rest is frozen. It isn't extrapolated to a complete basis.", "thermal_terms": "An ideal gas at 1 bar, of rigid rotors with PBE0-D3(BJ)'s unscaled harmonic vibrations. The entropy of modes under about 100 cm⁻¹ is damped by Grimme's formula. Only one conformer counts, so entropies and free energies of floppy molecules are rough. All the methods share these terms, and the spin–orbit shift.", "charges_and_bond_orders": "Intrinsic charges and spin populations come from the DFT code's own form of intrinsic atomic orbitals, and bond orders are Wiberg–Mayer indices in similar orbitals.", "spin_orbit_coupling": "Only degenerate radicals' first-order lowering is counted, from their PBE0 orbitals, or for a free atom from the DFT code's built-in PBE atom."}, "check_against_measurements": "This reaction counts as unchecked, as the check had too few cases like it. On 30 measured transition metals' bond enthalpies (nearly all to F, Cl or methyl, and none of them to Zr or Hf), ωB97M-V is off by a mean of 18 kJ/mol (4.8%), and passes the marks that were set beforehand.", "check_of_the_search": "Of 139 random reactions that were searched again, with 2.5 times the effort and other random starts, 0 of 263 species and 2 of 32 saddles came out over 4 kJ/mol lower. The largest fall in a barrier was 41 kJ/mol (13%). The reaction enthalpies moved by a mean of 0.1 kJ/mol (0.04%). That leaves out 1 whose repeat hadn't ended.", "doubts": ["Some of these results are doubtful; see the notes after them."], "products_less_reactants": {"enthalpy_at_298_K_kJ_per_mol": {"ωB97M-V": 491.7, "PBE0-D3(BJ)": 481.5, "r²SCAN-D4": 532.8, "ωB97M(2)": 562.5, "CCSD(T)": 521.5}, "agreement": "The 5 values agree on its sign. They span 81 kJ/mol, or 16% of ωB97M-V's.", "its_parts_kJ_per_mol": {"ωB97M-V electronic energy": 497.5, "spin–orbit shift": -2.5, "PBE0-D3(BJ) zero-point energy": -8.5, "heating to 298 K": 5.2}, "PBE0-D3(BJ)_entropy_at_298_K_J_per_mol_K": 130, "ωB97M-V_Gibbs_energy_at_1_bar_kJ_per_mol": {"298 K": 453, "500 K": 426, "700 K": 399}, "D3(BJ)_dispersion's_part_of_PBE0's_value_kJ_per_mol": 1.8}, "the_broken_bond_in_PBE0-D3(BJ)": {"ligand": "O", "distances_Å": {"Cr–O": 1.585}, "bond_order": 1.72, "relaxed_force_constant_N_per_m": 752, "ligand's_intrinsic_charge_e": -0.69, "ligand's_Bader_charge_e": -0.87, "electronic_energy_to_part_the_unrelaxed_fragments_kJ_per_mol": 487, "their_relaxation_afterwards_kJ_per_mol": {"the rest": 0, "the ligand": 0}}, "ceilings_on_the_rate": {"method": "A rough ceiling, as no path was searched: the equilibrium constant, times the rate at which the two products would rejoin if every collision of hard spheres 5 Å across did so, and at most kT/h. A barrier to rejoining, a change of spin or the need to line up makes the real rate lower, perhaps by powers of ten. It's the forward rate alone, in the high-pressure limit, so a small molecule at a reactor's pressure can be far slower, and a surface far faster. The rates aren't checked against measurements, and an error of 10 kJ/mol changes one 8-fold at 300 °C. The methods share their entropies, whose error can be tenfold too, and isn't in the spread.", "200 °C": {"log10_of_the_rate_per_s": {"ωB97M-V": -37.4, "PBE0-D3(BJ)": -36.3, "r²SCAN-D4": -41.9, "ωB97M(2)": -45.2, "CCSD(T)": -40.7}, "spread_across_methods_in_powers_of_ten": 8.9, "in_ωB97M-V": {"set_by": "the products' parting", "ΔH_kJ_per_mol": 493, "log10_of_the_prefactor_of_exp(−ΔH/RT)_per_s": 17.1}}, "300 °C": {"log10_of_the_rate_per_s": {"ωB97M-V": -27.9, "PBE0-D3(BJ)": -27.0, "r²SCAN-D4": -31.7, "ωB97M(2)": -34.4, "CCSD(T)": -30.6}, "spread_across_methods_in_powers_of_ten": 7.4, "in_ωB97M-V": {"set_by": "the products' parting", "ΔH_kJ_per_mol": 494, "log10_of_the_prefactor_of_exp(−ΔH/RT)_per_s": 17.1}}, "400 °C": {"log10_of_the_rate_per_s": {"ωB97M-V": -21.3, "PBE0-D3(BJ)": -20.5, "r²SCAN-D4": -24.5, "ωB97M(2)": -26.8, "CCSD(T)": -23.6}, "spread_across_methods_in_powers_of_ten": 6.3, "in_ωB97M-V": {"set_by": "the products' parting", "ΔH_kJ_per_mol": 494, "log10_of_the_prefactor_of_exp(−ΔH/RT)_per_s": 17.1}}}, "species": [{"species": "CrO2", "name": "chromium dioxide", "formula": "CrO2", "spin": "triplet", "⟨S²⟩_in_ωB97M-V": 2.046, "spins_tried": ["singlet", "triplet"], "electronic_energies_of_other_low_spins_over_this_one_kJ_per_mol": {"broken-symmetry singlet (a mixture of spins, with ⟨S²⟩ = 1.00 in ωB97M-V)": {"ωB97M-V": 39.7, "PBE0-D3(BJ)": 36.2, "r²SCAN-D4": 20.9, "ωB97M(2)": 33.1}}, "starts_relaxed": {"by the learned potential": 14, "by DFT, until clearly higher": 6}, "in_PBE0-D3(BJ)": {"bonds_to_the_centre": [{"ligand": "O", "count": 2, "distances_Å": {"Cr–O": 1.585}, "bond_order": 1.72, "relaxed_force_constant_N_per_m": 752, "ligand's_intrinsic_charge_e": -0.69}], "angles_degrees": {"O–Cr–O": [131]}, "centre's_charge_e": {"intrinsic": 1.38, "Bader": 1.75}, "centre's_intrinsic_spin_population": 2.28, "dipole_moment_D": 4.37, "highest_filled_level_eV": -7.79, "orbital_gap_eV": 3.55, "zero_point_energy_kJ_per_mol": 13.8, "entropy_at_298_K_J_per_mol_K": 269, "strongest_harmonic_infrared_bands_[cm⁻¹,km/mol]": [[228, 36], [1019, 21], [1054, 512]], "atoms_Å": "Cr 0.000 0.000 0.000; O 1.512 0.402 -0.253; O -1.293 0.216 -0.890"}}, {"species": "CrO", "name": "chromium monoxide", "formula": "CrO", "spin": "quintet", "⟨S²⟩_in_ωB97M-V": 6.14, "spins_tried": ["singlet", "triplet", "quintet"], "starts_relaxed": {"by the learned potential": 30, "by DFT, until clearly higher": 3}, "in_PBE0-D3(BJ)": {"bonds_to_the_centre": [{"ligand": "O", "count": 1, "distances_Å": {"Cr–O": 1.602}, "bond_order": 1.89, "relaxed_force_constant_N_per_m": 559, "ligand's_intrinsic_charge_e": -0.7}], "centre's_charge_e": {"intrinsic": 0.7, "Bader": 0.85}, "centre's_intrinsic_spin_population": 4.31, "dipole_moment_D": 4.11, "highest_filled_level_eV": -6.02, "orbital_gap_eV": 3.18, "zero_point_energy_kJ_per_mol": 5.3, "entropy_at_298_K_J_per_mol_K": 238, "strongest_harmonic_infrared_bands_[cm⁻¹,km/mol]": [[880, 156]], "atoms_Å": "Cr 0.000 0.000 0.000; O -1.265 0.455 0.871"}}, {"species": "O", "name": "oxygen atom", "formula": "O", "smiles": "[O]", "spin": "triplet", "⟨S²⟩_in_ωB97M-V": 2.004}], "notes_on_the_results": {"doubts": ["ωB97M-V's reaction energy is 30 kJ/mol below CCSD(T)'s 527 (both electronic), so the main value is unsure.", "CCSD(T) is unsure for CrO2, whose T1 diagnostic is 0.052.", "CCSD(T) is unsure for CrO, whose T1 diagnostic is 0.063."]}, "run_times": ["search over shapes, conformers and spins, with the learned potential OrbMol-v2, 2 runs (2 to 3 atoms): 12 to 15 s each on 4 vCPUs (AMD EPYC).", "PBE0-D3(BJ) relaxations and vibrations, in the DFT code, 3 runs (1 to 3 atoms): 5 to 360 s each on 4 vCPUs (AMD EPYC, Intel Xeon).", "single points in four functionals, with PBE0's charges and bond orders, in the DFT code, 4 runs (1 to 3 atoms): 4 to 113 s each on 4 vCPUs (AMD EPYC).", "CCSD(T) in a triple-zeta basis, and MP2 in a quadruple-zeta one, in the DFT code, 3 runs (1 to 3 atoms): 4 to 83 s each on 4 vCPUs (AMD EPYC).", "PBE0-D3(BJ) single points of the two unrelaxed fragments, in the DFT code (2 atoms): 11 s on 4 vCPUs (AMD EPYC)."]}